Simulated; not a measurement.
{"material": "SrNi12B6", "space_group": "R-3m (166)", "method": "Plane-wave PAW DFT in our DFT code, on a perfect, fully ordered crystal, which may really be disordered, or stable only at another pressure or temperature. The main method, r²SCAN, relaxed it at 0 K within its space group, and searched its primitive cell for a lower electronic or magnetic state. Its Fermi surface is in r²SCAN, PBEsol, LAK (the meta-GGA of Lebeda, Aschebrock and Kümmel), HSE06 and r²SCAN with spin–orbit coupling, all from that structure and any moments, with no further search. Spin–orbit coupling is left out unless it's named. The interpolated bands were cut into sheets at a row of energies, for a thermal mean at 295 K, and Chambers's formula was summed over the electrons' semiclassical orbits on them, without magnetic breakdown. Except in any section on phonons, the scattering isn't calculated. Every state is assumed to have either the same mean free path λ or the same relaxation time, whose size then cancels from the weak-field Hall coefficient. In r²SCAN, PBEsol, LAK, HSE06 and r²SCAN with spin–orbit coupling the sheets are the program's coarser ones, since the run with the usual ones failed. The Hall tensors for assumed scattering in r²SCAN, PBEsol, LAK, HSE06 and r²SCAN with spin–orbit coupling, at 295 K, and any bands' parts of them, come instead from further runs, in which our own code summed the weak-field limit of Chambers's formula over the sheets' triangles, with no orbits. Those sheets were cut at the usual accuracy, though in r²SCAN, PBEsol, LAK, HSE06 and r²SCAN with spin–orbit coupling without the program's optional refinement.", "definitions": "The Hall tensor R is that of E = (R B) × J, and is negative for electrons. Its mean is a third of its trace. The Hall density is 1/|eR|, from that mean, and counts the carriers only for a single round pocket. ρλ is the resistivity times an equal path, and its mean is that of the mean conductivity. The Hall mobility is the size of the mean R over the mean resistivity, so in an anisotropic metal it mixes directions. It's left out where the anisotropy is extreme, or puts it above the mobility for every choice of axes. The ballistic conductance is per area of the named plane. x lies along a, y in the plane of a and b, and z at right angles to both.", "tests": "Our tests, as shares of a Hall tensor's largest component (or of 0.5e-10 m³/C, if that is more), for assumed scattering: in the main method, finer meshes and sheets moved about 4,000 metals' tensors at 0 K by a median 0.3%, about one in 100 by over 10%, and the worst by 56%. Our own sum over the triangles stands in for the orbits where the usual sheets failed, where ρλ differs over tenfold between directions, or where the tensors at 0 and 295 K lie very far apart. In PBEsol, VASP with BoltzTraP2 repeated 131 cells of up to 8 atoms within a median 2.5% for equal paths and 5% for equal times, though a tenth were over about 20% off, and the worst 73%. The finer settings moved the mean transverse magnetoresistance at 100 T nm by a median 0.3% of itself and up to 20%, where it's over 0.001%. HSE06's k-mesh is twice as coarse as the others', and neither it nor the phonons' meshes were tested.", "lab_check": "Our Hall coefficients missed their lab check, which was fixed beforehand for equal paths. In 15 nonmagnetic compounds at room temperature, two of them silicides and none an aluminide, the main method's differed from the measured ones by a median 59%, with one sign wrong, and 5 of 14 elements' signs were wrong too. For equal times the compounds' differed by 57%, with no sign wrong. With the phonons' own scattering they differed by 39%, with no sign wrong, in the 14 that gave a value. Most of the measurements are of films or were read off figures, and three doubtful ones were left out. Other studies of three of our worst misses, which we looked for only afterwards, differ from those used by up to tenfold and lie nearer to ours, so these figures may overstate our errors up to twofold.", "series": ["Crystals in R-3m with 6 B, 6+6 Ni and 1 X in the primitive cell: Hall coefficients"], "doubts": ["Some of these results are doubtful; see the notes after them."], "with_the_phonons'_scattering": "Its phonons weren't calculated, so its stability is unchecked too.", "Hall_coefficient_at_295_K_for_assumed_scattering_1e-10_m3_C": {"r²SCAN": {"equal_mean_free_paths": {"field along a": -1.29, "field along c": -0.447, "mean": -1.01}, "equal_relaxation_times": {"field along a": -1.34, "field along c": -0.785, "mean": -1.15}}, "PBEsol": {"equal_mean_free_paths": {"field along a": -1.29, "field along c": -0.311, "mean": -0.966}, "equal_relaxation_times": {"field along a": -1.3, "field along c": -0.546, "mean": -1.05}}, "LAK": {"equal_mean_free_paths": {"field along a": -1.36, "field along c": -0.402, "mean": -1.04}, "equal_relaxation_times": {"field along a": -1.41, "field along c": -0.752, "mean": -1.19}}, "HSE06": {"equal_mean_free_paths": {"field along a": -1.9, "field along c": -1.95, "mean": -1.92}, "equal_relaxation_times": {"field along a": -1.18, "field along c": -2.35, "mean": -1.57}}, "r²SCAN with spin–orbit coupling": {"equal_mean_free_paths": {"field along a": -1.27, "field along c": -0.27, "mean": -0.936}, "equal_relaxation_times": {"field along a": -1.19, "field along c": -0.242, "mean": -0.871}}}, "its_mean_for_equal_paths": {"sign": "All 5 methods with a value have it negative, though they share that assumption.", "range_across_methods_1e-10_m3_C": 0.984, "as_percent_of_their_mean_size": 84.0}, "from_that_mean": {"r²SCAN": {"sign": "as of electrons", "Hall_density_1e22_per_cm3": 6.17, "Hall_density_per_atom": 0.625, "Hall_mobility_for_each_nm_of_path_cm2_V_s": 0.712}, "PBEsol": {"sign": "as of electrons", "Hall_density_1e22_per_cm3": 6.46, "Hall_density_per_atom": 0.655, "Hall_mobility_for_each_nm_of_path_cm2_V_s": 0.68}, "LAK": {"sign": "as of electrons", "Hall_density_1e22_per_cm3": 5.99, "Hall_density_per_atom": 0.607, "Hall_mobility_for_each_nm_of_path_cm2_V_s": 0.737}, "HSE06": {"sign": "as of electrons", "Hall_density_1e22_per_cm3": 3.26, "Hall_density_per_atom": 0.33, "Hall_mobility_for_each_nm_of_path_cm2_V_s": 1.25}, "r²SCAN with spin–orbit coupling": {"sign": "as of electrons", "Hall_density_1e22_per_cm3": 6.67, "Hall_density_per_atom": 0.676, "Hall_mobility_for_each_nm_of_path_cm2_V_s": 0.647}}, "by_band_in_r²SCAN_for_equal_paths": {"about": "The bands near the Fermi level, upwards in energy, but for those with next to no part. Two that a screw axis sticks together on a face of the zone count as one.", "bands": [{"percent_of_the_conductivity": 1.6, "part_of_the_mean_Hall_coefficient_1e-10_m3_C": 0.427}, {"percent_of_the_conductivity": 16.0, "part_of_the_mean_Hall_coefficient_1e-10_m3_C": 1.17}, {"percent_of_the_conductivity": 29.2, "part_of_the_mean_Hall_coefficient_1e-10_m3_C": 0.448}, {"percent_of_the_conductivity": 34.9, "part_of_the_mean_Hall_coefficient_1e-10_m3_C": -1.23}, {"percent_of_the_conductivity": 17.6, "part_of_the_mean_Hall_coefficient_1e-10_m3_C": -1.53}, {"percent_of_the_conductivity": 0.8, "part_of_the_mean_Hall_coefficient_1e-10_m3_C": -0.3}]}, "magnetoresistance": {"about": "The rise of the resistivity in a field, in % and to no finer than 0.001, for equal paths. It depends only on the field times the path. A mean is over fields and currents along x, y and z. These values have no lab check.", "transverse_mean": {"r²SCAN": {"100 T nm": 2.4, "1000 T nm": 47.0}, "PBEsol": {"100 T nm": 2.3, "1000 T nm": 47.0}, "LAK": {"100 T nm": 2.4, "1000 T nm": 48.0}, "HSE06": {"100 T nm": 2.4, "1000 T nm": 46.0}, "r²SCAN with spin–orbit coupling": {"100 T nm": 2.1, "1000 T nm": 46.0}}, "longitudinal_mean": {"r²SCAN": {"100 T nm": 1.1, "1000 T nm": 22.0}, "PBEsol": {"100 T nm": 1.1, "1000 T nm": 21.0}, "LAK": {"100 T nm": 1.1, "1000 T nm": 22.0}, "HSE06": {"100 T nm": 1.1, "1000 T nm": 20.0}, "r²SCAN with spin–orbit coupling": {"100 T nm": 0.97, "1000 T nm": 21.0}}, "in_r²SCAN_at_100_T_nm": {"field along x": {"current along x": 1.3, "current along y": 2.7, "current along z": 2.5}, "field along y": {"current along x": 2.8, "current along y": 1.3, "current along z": 2.5}, "field along z": {"current along x": 1.9, "current along y": 1.9, "current along z": 0.79}}}, "Fermi_surface": {"r²SCAN": {"rho_lambda_1e-16_ohm_m2": {"along a": 14.3, "along c": 14.1, "mean": 14.2}, "mean_speed_1e5_m_s": 3.07, "ballistic_conductance_1e15_S_m2": {"(0001)": 0.531, "(10-10)": 0.526, "(11-20)": 0.515, "(10-11)": 0.522}}, "PBEsol": {"rho_lambda_1e-16_ohm_m2": {"along a": 14.3, "along c": 14.1, "mean": 14.2}, "mean_speed_1e5_m_s": 2.96, "ballistic_conductance_1e15_S_m2": {"(0001)": 0.529, "(10-10)": 0.527, "(11-20)": 0.516, "(10-11)": 0.522}}, "LAK": {"rho_lambda_1e-16_ohm_m2": {"along a": 14.2, "along c": 14.1, "mean": 14.1}, "mean_speed_1e5_m_s": 3.0, "ballistic_conductance_1e15_S_m2": {"(0001)": 0.532, "(10-10)": 0.531, "(11-20)": 0.52, "(10-11)": 0.524}}, "HSE06": {"rho_lambda_1e-16_ohm_m2": {"along a": 15.2, "along c": 15.6, "mean": 15.4}, "mean_speed_1e5_m_s": 3.94, "ballistic_conductance_1e15_S_m2": {"(0001)": 0.483, "(10-10)": 0.491, "(11-20)": 0.483, "(10-11)": 0.476}}, "r²SCAN with spin–orbit coupling": {"rho_lambda_1e-16_ohm_m2": {"along a": 14.5, "along c": 14.4, "mean": 14.5}, "mean_speed_1e5_m_s": 3.0, "ballistic_conductance_1e15_S_m2": {"(0001)": 0.517, "(10-10)": 0.518, "(11-20)": 0.508, "(10-11)": 0.512}}}, "at_0_K": {"Hall_coefficient_1e-10_m3_C": {"r²SCAN": {"equal_mean_free_paths": {"field along a": -1.25, "field along c": -0.672, "mean": -1.06}, "equal_relaxation_times": {"field along a": -1.55, "field along c": -1.19, "mean": -1.43}}}, "largest_change_of_a_component_with_finer_meshes_and_sheets_in_r²SCAN": {"equal_mean_free_paths": {"1e-10_m3_C": 0.008, "percent_of_the_largest_component": 0.7}, "equal_relaxation_times": {"1e-10_m3_C": 0.005, "percent_of_the_largest_component": 0.3}}}, "copper_calculated_likewise": {"Hall_coefficient_at_295_K_1e-10_m3_C": {"with_the_phonons'_scattering": {"r²SCAN": -0.399, "PBEsol": -0.389, "RPBE": -0.477}, "equal_mean_free_paths": {"r²SCAN": -0.357, "PBEsol": -0.358, "LAK": -0.35, "HSE06": -0.375}, "equal_relaxation_times": {"r²SCAN": -0.452, "PBEsol": -0.453, "LAK": -0.444, "HSE06": -0.472}}, "transverse_magnetoresistance_at_100_T_nm_percent": {"r²SCAN": 0.027, "PBEsol": 0.027, "LAK": 0.027, "HSE06": 0.028}}, "structure_in_r²SCAN": {"conventional_cell": {"lengths_A": [9.5164, 9.5164, 7.3672], "angles_deg": [90.0, 90.0, 120.0]}, "primitive_vectors_A": [[4.7582, 2.7472, 2.4557], [-4.7582, 2.7472, 2.4557], [0.0, -5.4943, 2.4557]], "fractional_sites": [["Sr", 0.0, 0.0, 0.0], ["Ni", 0.868, 0.132, 0.5], ["Ni", 0.5, 0.868, 0.132], ["Ni", 0.132, 0.5, 0.868], ["Ni", 0.132, 0.868, 0.5], ["Ni", 0.5, 0.132, 0.868], ["Ni", 0.868, 0.5, 0.132], ["Ni", 0.4616, 0.1883, 0.4616], ["Ni", 0.4616, 0.4616, 0.1883], ["Ni", 0.1883, 0.4616, 0.4616], ["Ni", 0.5384, 0.8117, 0.5384], ["Ni", 0.8117, 0.5384, 0.5384], ["Ni", 0.5384, 0.5384, 0.8117], ["B", 0.7675, 0.3436, 0.7675], ["B", 0.7675, 0.7675, 0.3436], ["B", 0.3436, 0.7675, 0.7675], ["B", 0.2325, 0.6564, 0.2325], ["B", 0.6564, 0.2325, 0.2325], ["B", 0.2325, 0.2325, 0.6564]]}, "notes_on_the_results": {"doubts": ["In HSE06 the program warned of a possible lower state, with a gap or unpaired spins, though true metals can get that warning too. None was searched for.", "In r²SCAN its bands' parts of the mean Hall coefficient for equal paths nearly cancel, so unequal scattering could change even its sign."]}, "run_times": ["r²SCAN relaxation of the crystal, with a search for lower electronic states, in our DFT code (19 atoms): 196 s on 32 vCPUs (AMD EPYC).", "r²SCAN Fermi sheets at 295 K, with their orbits in a magnetic field, in our DFT code, in which at least one calculation stopped for want of memory: 212 s on 16 vCPUs (Intel Xeon).", "r²SCAN Fermi sheets at 295 K, with their orbits in a magnetic field, in our DFT code (19 atoms): 342 s on 16 vCPUs (Intel Xeon).", "r²SCAN Fermi sheets at 0 K, with their orbits in a magnetic field, in our DFT code, 2 runs (19 atoms): 129 to 137 s each on 16 vCPUs (Intel Xeon).", "PBEsol Fermi sheets at 295 K, with their orbits in a magnetic field, in our DFT code, in which at least one calculation stopped for want of memory: 249 s on 16 vCPUs (AMD EPYC 9755).", "PBEsol Fermi sheets at 295 K, with their orbits in a magnetic field, in our DFT code (19 atoms): 56 s on 16 vCPUs (AMD EPYC).", "LAK Fermi sheets at 295 K, with their orbits in a magnetic field, in our DFT code, in which at least one calculation stopped for want of memory: 149 s on 16 vCPUs (AMD EPYC).", "LAK Fermi sheets at 295 K, with their orbits in a magnetic field, in our DFT code (19 atoms): 98 s on 16 vCPUs (Intel Xeon).", "HSE06 Fermi sheets at 295 K, with their orbits in a magnetic field, in our DFT code, in which at least one calculation stopped for want of memory: 214 s on 16 vCPUs (AMD EPYC).", "HSE06 Fermi sheets at 295 K, with their orbits in a magnetic field, in our DFT code (19 atoms): 188 s on 16 vCPUs (Intel Xeon).", "r²SCAN with spin–orbit coupling Fermi sheets at 295 K, with their orbits in a magnetic field, in our DFT code, in which at least one calculation stopped for want of memory: 641 s on 16 vCPUs (AMD EPYC 9755).", "r²SCAN with spin–orbit coupling Fermi sheets at 295 K, with their orbits in a magnetic field, in our DFT code (19 atoms): 101 s on 16 vCPUs (AMD EPYC).", "r²SCAN Fermi sheets at 295 K, for the sum over their triangles, in our DFT code (19 atoms): 49 s on 16 vCPUs (AMD EPYC).", "PBEsol Fermi sheets at 295 K, for the sum over their triangles, in our DFT code (19 atoms): 58 s on 16 vCPUs (AMD EPYC).", "LAK Fermi sheets at 295 K, for the sum over their triangles, in our DFT code (19 atoms): 63 s on 16 vCPUs (AMD EPYC).", "HSE06 Fermi sheets at 295 K, for the sum over their triangles, in our DFT code (19 atoms): 142 s on 16 vCPUs (AMD EPYC).", "r²SCAN with spin–orbit coupling Fermi sheets at 295 K, for the sum over their triangles, in our DFT code (19 atoms): 193 s on 16 vCPUs (AMD EPYC)."]}